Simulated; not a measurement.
{"formula": "Ba5Ga6O14", "space_group": "Cmc2_1", "property": "refractive index and optical absorption", "method": {"name": "r²SCAN by independent particles, moved to HSE06's gap, without excitons, local fields, phonons or spin–orbit coupling", "program": "dft", "known_error": "In our tests on 54 crystals with direct gaps over 1.2 eV, it missed the refractive index measured below the gap by 3% on average, while Abbe numbers were about a quarter too high, and absorption near the edge was often only half the measured."}, "notes": ["The remaining notes are on the crystal's structure and ground state.", "The gap in r²SCAN is typically 20 to 30% too narrow, by our tests."], "values": {"refractive_index_at_long_wavelengths": 1.81, "electronic_permittivity": 3.26, "refractive_index_at_589_nm": 1.83, "refractive_index_at_589_nm_by_polarisation": {"along a": 1.84, "along b": 1.82, "along c": 1.84}, "birefringence_at_long_wavelengths": 0.017, "birefringence_at_589_nm": 0.018, "abbe_number": 41, "onset_of_direct_absorption_at_1_per_μm_eV": 4.76, "onset_above_band_gap_eV": 0.19, "onset_of_direct_absorption_at_10_per_μm_eV": 5.72, "direct_absorption_at_589_nm_per_μm": 0, "efficiency_of_an_ideal_solar_cell_0.5_μm_thick_by_direct_absorption_percent": 0.0}, "structure": {"cell": {"a": 12.083, "b": 11.72, "c": 11.445}, "sites": [["Ba", "4a", 0, 0.0113, 0], ["Ba", "8b", 0.1433, 0.3345, 0.0407], ["Ba", "8b", 0.1539, 0.3652, 0.4706], ["Ga", "4a", 0, 0.1987, 0.2796], ["Ga", "4a", 0, 0.4922, 0.7584], ["Ga", "8b", 0.1364, 0.1545, 0.7362], ["Ga", "8b", 0.2413, 0.0959, 0.2573], ["O", "4a", 0, 0.1615, 0.6653], ["O", "4a", 0, 0.1936, 0.1234], ["O", "4a", 0, 0.355, 0.3132], ["O", "4a", 0, 0.494, 0.5995], ["O", "8b", 0.128, 0.4428, 0.8367], ["O", "8b", 0.127, 0.1434, 0.3569], ["O", "8b", 0.1504, 0.151, 0.8935], ["O", "8b", 0.2056, 0.0261, 0.6616], ["O", "8b", 0.2183, 0.2764, 0.6709]], "relaxed_in": "r²SCAN", "starting_structure": "a calculated one from the Materials Project"}, "ground_state": {"method": "r²SCAN", "program": "dft", "energy_above_hull_meV_per_atom": 42, "magnetic_order": "none"}, "notes_on_the_results": {"notes": ["Every transition is moved up by 1.05 eV, which makes the least direct gap 4.64 eV, as in HSE06. The band gap in HSE06 is 4.57 eV, and without phonons nothing is absorbed between the two.", "The transition across r²SCAN's least direct gap, at Γ, is forbidden or nearly so: its Kane energy 2|p|²/m is under 0.01 eV. The first transition at that point whose mean Kane energy is 1 eV or more lies 0.07 eV higher.", "Some polarisation reaches 1 per μm at 4.72 eV, and at 5.08 eV all of them do, a spread of 0.36 eV. By axis, it is first reached at 4.72 eV along a, 4.74 eV along b and 5.08 eV along c.", "Up to 12 eV, the mean ε₂, smoothed, has a peak of 3.3 at 8.2 eV.", "The onsets share the error of HSE06's gap. In our tests on crystals other than halides to which it gave 4 to 6 eV, HSE06 missed 14 measured band gaps by 0.4 eV on average, nearly always too narrow, and 28 edges of absorption by as much, either way."]}, "run_times": {"this_property": ["HSE06 single point with band energies (50 atoms, 8 k-points, bands at 4 k-points): 1.9 min on 32 vCPUs (Intel Xeon).", "r²SCAN single point with independent-particle optics, 2 runs (50 atoms, 32 k-points): 60 s (1 k-point for the optics, 141 empty bands) and 27 min (215 empty bands) on 16 vCPUs (AMD EPYC).", "Together these used 8.6 vCPU-hours."]}}